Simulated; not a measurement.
{"formula": "Se", "space_group": "P3_121", "property": "point defect", "of": {"defect": "interstitial Li"}, "method": {"name": "r²SCAN+rVV10 supercell at one k-point, searched from several starting structures in PBEsol, corrected for its size, and set against HSE06's band edges", "program": "VASP 6.6.1, with our DFT code for the band edges and the permittivity, and pydefect 0.10.1 for the correction", "known_error": "This sort of defect wasn't checked systematically, but donors' levels deeper than 0.1 eV were 0.4 eV from measured ones on average, and anion vacancies' 0.6 eV; formation energies were 0.5 eV off for Schottky and Frenkel pairs, nearly all in halides, and a like calculation of neutral oxygen vacancies was 0.8 eV off."}, "notes": ["Charges from +1 to −3 were calculated, in a supercell of 54 atoms whose images lie 12.5 Å apart. There, at one mean-value k-point, away from Γ, VASP relaxed six defect structures with PBEsol, and then, with r²SCAN+rVV10, the best at each charge that the defect held. A relaxation stops, often at its first step in the second functional, once it is predicted to gain under 4 meV more in the first or 8 meV in the second, and that gain is counted. One that runs out of steps may have up to 50 meV left. The size correction (after Kumagai and Oba) uses a static permittivity of 9.9 to 15.6 by axis.", "Only the nearest neighbours are listed, so longer bonds may be left out."], "caution": "Some of these results are doubtful; see the notes after them.", "structure": {"cell": {"a": 4.299, "c": 5.036}, "sites": [["Se", "3a", 0.2282, 0, "1/3"]], "relaxed_in": "r²SCAN+rVV10", "starting_structure": "a measured one from the Crystallography Open Database"}, "values": {"stable_charges": null, "transition_levels": null, "formation_energy_with_fermi_level_at_valence_band_top_eV": null, "formation_energy_with_fermi_level_in_mid_gap_eV": null}, "ground_state": {"method": "r²SCAN+rVV10", "program": "our DFT code", "energy_above_hull_meV_per_atom": 0, "magnetic_order": "none"}, "notes_on_the_results": {"notes": ["The band edges are HSE06's, by our DFT code, 1.6 eV apart. Aligned by the mean electrostatic potential, HSE06's valence-band top lies 0.20 eV below r²SCAN+rVV10's, and its conduction-band bottom 0.31 eV above r²SCAN+rVV10's, whose gap is 1.06 eV with the supercell's settings. Unless it is said below, a deep level stays put while those edges move, so its depth changes by that edge's shift.", "The defect's levels aren't settled, since at a charge of −3 the whole cell rearranged. Started from the same rearrangement, the perfect supercell gains nothing that matters in PBEsol, so the rearrangement is the defect's own, and reaches too far for this cell.", "The study goes on without counting those runs of the defect, so none of the numbers below is settled. That leaves no calculated state at a charge of −3, though one there may be stable. It may lie far lower, so any formation energy below may be far too high, and any charge beyond those that were calculated is a guess. As the Fermi level rises through the gap, the defect's charge goes from +1 to −1. (+1/−1) lies 0.95 eV above the valence-band top and 0.62 eV below the conduction-band bottom. It takes more than one electron at once (negative U), and there the charge 0 lies 0.13 eV higher. A missing state could only deepen the donor level.", "At a charge of +1, it has 7 Se at 2.62 to 2.85 Å. At a charge of −1, it has 4 Se at 2.49 to 2.89 Å, and one Se atom has moved 1.3 Å away from it.", "Formation energy, not settled: 1.09 eV with the Fermi level in mid-gap (0.31 eV at the valence-band top and 0.63 eV at the conduction-band bottom), under the conditions of growth that favour the defect most, with a chemical potential, counted from the element at 0 K, of −2.13 eV for Li, in equilibrium with solid Li₂Se from the Materials Project.", "At a charge of −1 the defect can capture a hole from the valence-band top, which frees 0.81 eV. Its luminescence isn't settled, since its levels aren't, so these numbers are only for information. The atoms then move, by 11.9 amu^½ Å in mass-weighted distance, and give 0.39 eV to phonons, so the emission peaks at 0.42 eV. By the forces that set off that motion, the phonons' mean energy is 11 meV, and so the Huang–Rhys factor is 36. That makes the band 0.16 eV wide at half its height in the cold, and 0.34 eV at 300 K. The two states' parabolas cross 0.11 eV up, which is the classical barrier to capture without light. Any error in HSE06's gap passes into these energies. This capture is at the level (0/−1), 0.81 eV above the valence-band top and 0.75 eV below the conduction-band bottom. That isn't among the levels above, since the state at a charge of 0 misses being stable by 0.13 eV where it comes nearest. In that state, with one unpaired electron and 70% of the atoms' spin on two Se, it has 5 Se at 2.57 to 2.66 Å.", "At a charge of −3 at least one starting structure didn't settle, or rearranged the whole cell, and is left out. At a charge of −1 the defect has more electrons than its kind usually holds. The extra electrons may be trapped on the host's atoms beside it, and no run shows whether they would be lower if trapped far away.", "These further numbers aren't settled. A state at a charge of −3 isn't counted, since the whole cell rearranged. If it is counted, then by r²SCAN+rVV10's own states, at +1, 0, −1, −2 and −3, the uncounted state at a charge of −3 misses being stable by 0.02 eV.", "The remaining notes are on the crystal's structure and ground state.", "At its size, the gap in r²SCAN+rVV10 is typically 20 to 40% too narrow, by our tests, and can be under half the real one."]}, "run_times": {"this_property": ["Our DFT code, r²SCAN single point, 2 runs (3 atoms): 6 s (135 k-points) and 7 s (486 k-points) on 4 vCPUs (AMD EPYC).", "Our DFT code, r²SCAN single point with band energies, 6 runs (3 atoms): from 5 s (135 k-points, bands at 32 k-points) to 8 s (135 k-points, bands at 106 k-points) on 4 vCPUs (AMD EPYC), summing to 39 s.", "Our DFT code, HSE06 single point with band energies (3 atoms, 243 k-points, bands at 5 k-points): 43 s on 16 vCPUs (AMD EPYC).", "Our DFT code, r²SCAN DFPT Γ-point phonons, permittivity and Born charges with their ground state (3 atoms, 288 k-points, 12×12×12 k-mesh for the density and further k-points of its own for the field's response): 79 s on 4 vCPUs (AMD EPYC).", "pydefect, finite-size charge corrections, 9 runs: 2 to 3 s each on 4 vCPUs, summing to 22 s.", "Its runs, timed or not, include those on the perfect crystal, and any on an element, but not those behind its hull of competing phases."]}}